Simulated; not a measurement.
{"formula": "Pa4PSe2S", "space_group": "P2/m", "property": "band gap", "method": {"name": "HSE06, without phonons or spin–orbit coupling", "program": "dft", "known_error": "In our tests HSE06 left no gap in two magnets that are measured to have one of about 1 eV or more."}, "notes": ["The calculation keeps the crystal's symmetry, so it could miss a gap that needs orbitals or charges to order, or atoms to pair.", "The remaining notes are on the crystal's structure and ground state.", "Few compounds of Pa have been made, so a missing competing phase is likelier than usual.", "A partly filled 5f shell has several states in r²SCAN, and a calculation can end in one that is up to 0.1 eV per atom above the lowest, with another gap and another ranking of the magnetic orders. In our tests, r²SCAN's volumes for metals with moments on uranium, plutonium or americium ran from 6% too small to 15% too large.", "The ground state's moments on protactinium are the spins alone, without the orbital moments that spin–orbit coupling brings. The real moments on protactinium, and their order, may be quite different, and in many such metals they vanish.", "DFT can miss strong correlation in the 5f bands of protactinium, so the real states at the Fermi level may be quite different."], "caution": "Some of these results are doubtful; see the notes after them.", "values": {"band_gap_eV": 0.0, "sizes_of_the_largest_moments_within_atomic_spheres_μB": {"Pa": 0.87}}, "structure": {"cell": {"a": 6.881, "b": 3.985, "c": 7.021, "beta": 109.16}, "sites": [["Pa", "2m", 0.2595, 0, 0.7738], ["Pa", "2n", 0.2442, 0.5, 0.2276], ["P", "1a", 0, 0, 0], ["Se", "1f", 0, 0.5, 0.5], ["Se", "1g", 0.5, 0, 0.5], ["S", "1e", 0.5, 0.5, 0]], "relaxed_in": "r²SCAN", "starting_structure": "a calculated one from the Alexandria database"}, "ground_state": {"method": "r²SCAN", "program": "dft", "energy_above_hull_meV_per_atom": 2, "band_gap_eV": 0.0, "band_gap_with_spin_orbit_eV": 0.0, "magnetic_order": "ferromagnetic", "kind_of_order_is_decided_in_this_method": false}, "notes_on_the_results": {"notes": ["Neither spin has a gap at the Fermi level in HSE06.", "HSE06's state is the lower of two that were found with the d or f orbitals filled differently, by 27 meV per atom.", "HSE06's run for the gap ends with other moments than the ground state's: the net moment per formula unit goes from 2.10 to 4.34 μB.", "The remaining notes are on the crystal's structure and ground state.", "The magnetic order is undecided, since the lowest states are too close to rank with confidence. DFT often gives a metal weak moments that the real one lacks, so this one's may not be real.", "The moments vanish in a run with spin–orbit coupling, so the magnetic order that is given may exist only without it."]}, "run_times": {"this_property": ["HSE06 single point with band energies, 2 runs (8 atoms, 80 k-points, bands at 15 k-points, spin-polarised): 11 to 19 min each on 16 vCPUs (Intel Xeon).", "PBEsol+U single point, 3 runs (8 atoms, 18 k-points, spin-polarised): 23 s to 2.6 min each on 4 vCPUs (Intel Xeon), summing to 3.4 min.", "PBEsol+U search for the lowest filling of the orbitals (8 atoms, 18 k-points, spin-polarised, light settings): 4.2 min on 4 vCPUs (Intel Xeon).", "Together these used 8.5 vCPU-hours."]}}